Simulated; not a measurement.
{"formula": "RbHgSb", "space_group": "P6_3/mmc", "property": "band gap", "method": {"name": "HSE06, without phonons or spin–orbit coupling, but for the values that name the coupling", "program": "dft", "known_error": "In our tests HSE06 closed several narrow gaps, of up to 0.3 eV, and an optical one of 0.75 eV. A zero can also be false where the real crystal has a lower symmetry."}, "notes": ["The change that spin–orbit coupling makes to the gap is from HSE06 made self-consistent with it.", "A gap that the coupling opens usually lies between inverted bands.", "The remaining notes are on the crystal's structure and ground state.", "The ground state's two gaps alone don't show whether spin–orbit coupling has inverted the bands."], "caution": "The crystal's structure or ground state is in some doubt; see the notes after the results.", "structure": {"cell": {"a": 4.839, "c": 10.67}, "sites": [["Rb", "2a", 0, 0, 0], ["Hg", "2c", "1/3", "2/3", 0.25], ["Sb", "2d", "1/3", "2/3", 0.75]], "relaxed_in": "r²SCAN+rVV10", "starting_structure": "a calculated one, made by putting other elements into a structure from the Materials Project or the Crystallography Open Database and relaxing it with the learned potential PET-OMat"}, "values": {"band_gap_eV": 0.0, "band_gap_with_spin_orbit_eV": 0.31}, "ground_state": {"method": "r²SCAN+rVV10", "program": "dft", "energy_above_hull_meV_per_atom": 0, "band_gap_eV": 0.0, "band_gap_with_spin_orbit_eV": 0.23, "magnetic_order": "none"}, "notes_on_the_results": {"notes": ["The valence and conduction bands overlap, by at least 0.08 eV.", "The remaining notes are on the crystal's structure and ground state.", "The ground state's bands, in r²SCAN+rVV10, touch or overlap only slightly, and that functional can close a real gap."]}, "run_times": {"this_property": ["HSE06 single point with band energies (6 atoms, 108 k-points, bands at 2 k-points): 24 s on 16 vCPUs (Intel Xeon).", "HSE06+SOC single point with band energies, 4 runs (6 atoms, 108 k-points): from 2.8 min (bands at 3 k-points) to 6.4 min (bands at 14 k-points) on 32 vCPUs (Intel Xeon), summing to 19 min.", "Together these used 10 vCPU-hours."]}}